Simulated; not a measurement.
{"formula": "Y3InO", "space_group": "Ama2", "property": "surface energy and work function", "of": {"face": "(0 1 0)", "termination": "In, with 3 Y at 0.82 Å beneath it as cut"}, "method": {"name": "r²SCAN+rVV10 on a slab", "program": "dft", "known_error": "In our r²SCAN tests, work functions were 0.2 eV too low on average and up to 0.7 (37 faces of 16 crystals), and five elements' mean surface energies within 21% of measurement; compounds' are untested."}, "notes": ["The surface stress is rough: in our test on one face of a metal, it went from 0.8 to 1.9 N/m with the mesh and the thickness.", "The cut breaks 17.4 Y–In (3.32 to 3.58 Å) and 8.7 Y–Y (3.59 to 3.62 Å) bonds per nm², for the two new faces together.", "The slab is bare and stoichiometric. A learned potential (PET-OMat) chose its cut and starting positions, from which r²SCAN+rVV10 relaxed it. A reconstruction may have been missed, and no other thickness was tried."], "values": {"surface_energy_J_per_m2": 1.16, "work_function_eV": 3.81, "tensile_surface_stress_averaged_over_directions_N_per_m": 0.4, "outer_atoms_move_out_from_slab_middle_A": {"In": -0.4}}, "structure": {"cell": {"a": 5.349, "b": 11.062, "c": 8.576}, "sites": [["Y", "4b", 0.25, 0.1056, 0], ["Y", "4b", 0.25, 0.1094, 0.4083], ["Y", "4b", 0.25, 0.3924, 0.1969], ["In", "4b", 0.25, 0.3185, 0.6857], ["O", "4a", 0, 0, 0.5474]], "relaxed_in": "r²SCAN+rVV10", "starting_structure": "a calculated one from the Alexandria database", "slab": {"atoms": 30, "thickness_A": 16.6, "surface_cell": {"a": 5.35, "b": 8.58, "gamma": 90.0}}}, "ground_state": {"method": "r²SCAN+rVV10", "program": "dft", "energy_above_hull_meV_per_atom": 39, "magnetic_order": "none"}, "notes_on_the_results": {"notes": ["The remaining notes are on the crystal's structure and ground state.", "The crystal lies 39 meV per atom above another structure of this formula, one built by analogy with a form of Pr₃InO, in space group Pm-3m."]}, "run_times": {"this_property": ["The learned potential PET-OMat, first guess at the structure, which DFT may not use (10 atoms): 8 s on 4 vCPUs (AMD EPYC).", "The learned potential PET-OMat, screening and relaxations of candidate slabs, 3 runs (at most 112 atoms): from 39 s (1 face) to 3.6 min (12 faces) on 16 vCPUs, summing to 5.1 min.", "r²SCAN+rVV10 relaxation in a fixed cell, 4 runs (cell with vacuum): from 58 s (20 atoms, 42 k-points, 5 steps) to 2.8 min (40 atoms, 21 k-points, 6 steps) on 16 vCPUs (Intel Xeon), summing to 6.6 min.", "r²SCAN+rVV10 single point, 8 runs: from 19 s (10 atoms, 880 k-points) to 63 s (30 atoms, 77 k-points, cell with vacuum) on 16 vCPUs, summing to 5.4 min.", "Together these used 4.6 vCPU-hours.", "These runs were for 4 cuts of its faces together."]}}